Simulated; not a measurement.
{"formula": "Fe3AsN", "space_group": "I4/mcm", "property": "plasma frequency and Fermi velocity", "method": {"name": "r²SCAN", "program": "The DFT code and BoltzTraP2 26.3.1", "known_error": "In our tests on 28 metals, its plasma frequencies missed the measured ones by 13% in the median and were mostly too high, most of all in the magnets Fe and FeSn, at 1.7 and 2.6 times the measured."}, "notes": ["BoltzTraP2 interpolated the bands from 876 irreducible k-points. The sums over the Fermi surface are at 300 K, without spin–orbit coupling. The plasma frequency is Drude's, unscreened. All electrons are taken to have one mean free path λ, which isn't calculated. Correlations that make electrons heavier are left out.", "These are the figures of the magnetic order that is given, and can change much with that order.", "The remaining notes are on the crystal's structure and ground state.", "r²SCAN can give a metal moments that are too large, or that the real one lacks, and can choose the wrong order."], "caution": "The crystal's structure or ground state is in some doubt; see the notes after the results.", "values": {"plasma_frequency_eV": 2.13, "rms_fermi_velocity_1e5_m_per_s": 2.08, "resistivity_times_mean_free_path_1e-16_ohm_m2": 24.7, "lowest_plasma_frequency_eV": 1.33, "highest_plasma_frequency_eV": 2.43, "resistivity_times_mean_free_path_along_best_axis_1e-16_ohm_m2": 20.0, "resistivity_times_mean_free_path_along_worst_axis_1e-16_ohm_m2": 47.6}, "structure": {"cell": {"a": 5.417, "c": 8.115}, "sites": [["Fe", "4a", 0, 0, 0.25], ["Fe", "8h", 0.1771, 0.6771, 0], ["As", "4b", 0, 0.5, 0.25], ["N", "4c", 0, 0, 0]], "relaxed_in": "r²SCAN", "starting_structure": "a calculated one from the Alexandria database"}, "ground_state": {"method": "r²SCAN", "program": "dft", "energy_above_hull_meV_per_atom": 107, "magnetic_order": "antiferromagnetic"}, "notes_on_the_results": {"notes": ["The plasma frequency is 2.43 eV in the ab plane and 1.33 along c, with a root mean square of 2.13. On their own k-mesh, these sums have 0.48 states per eV and atom at the Fermi level.", "The resistivity times λ is 20.0 × 10⁻¹⁶ Ω m² in the ab plane and 47.6 along c, with a harmonic mean of 24.7.", "The remaining notes are on the crystal's structure and ground state.", "In its magnetic order, a distortion shifts atoms by up to 0.03 Å, which is averaged out in the structure that is given."]}, "run_times": {"this_property": ["r²SCAN single point with band energies, 8 runs (20 atoms, 392 k-points, spin-polarised): from 28 s (bands at 51 k-points) to 92 s (bands at 438 k-points) on 16 vCPUs (AMD EPYC), summing to 9.4 min.", "BoltzTraP2, band interpolation and Boltzmann transport, 4 runs (20 atoms, 18 bands): from 5 s (51 irreducible k-points) to 8 s (876 irreducible k-points) on 4 vCPUs (AMD EPYC), summing to 24 s.", "Together these used 2.5 vCPU-hours."]}}